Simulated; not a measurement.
{"title": "Diffusion of Sc through hexagonal VN, by V vacancies", "series": ["Guests in hexagonal VN, on the V site", "Sc in conducting nitrides, on a metal's site"], "method": "Plane-wave PAW DFT in our DFT code, in a neutral periodic cell of the ideal crystal, of fixed size, at 0 K, with no zero-point energy or spin–orbit coupling. The learned potential PET-OMat-S 1.0 proposed starting structures, and gives none of the values. r²SCAN relaxed them with quicker settings: a 2×2×2 k-mesh, a smearing of 0.2 eV, coarser grids, larger cores for a host's late metals, and plane waves that fade out around 390 eV. r²SCAN's energies are single points at those structures, on a 6×6×6 mesh (interpolated from a coarser one) with that cutoff at 510 eV and a search for lower electronic and magnetic states, and are extrapolated from a smearing of 0.1 eV to none. PBEsol, RPBE and optB86b-vdW gave single points on the coarse mesh, with spin only where r²SCAN has moments and with those structures stretched to each one's own lattice, and take r²SCAN's correction for the mesh.", "search": "The potential found 8 forms and tried 27 paths between them. r²SCAN then made 7 relaxations, screened the saddles that could matter by single points, and made 5 climbing-image elastic bands, from bent starts. No saddle's vibrations were calculated. The search allows one vacancy, within 4.8 Å of the guest, and at most one host atom on a wrong site, so it leaves out clusters of vacancies. This is diffusion through the perfect lattice, while in a real film grain boundaries are often much faster.", "definitions": "The migration barrier is the highest saddle of the lowest path found on which the guest can travel without end, over the defect's lowest form. The pair has to travel as a whole, so the vacancy must also get round the guest, or leave it and come back. A binding energy is positive where the two attract. The activation energies are the highest saddle over the lone guest on its site, with and without the cost of making the vacancy, and hold at low temperature while few guests are paired. But where a vacancy costs less than the binding energy, most guests on these sites are paired in equilibrium, so the one with equilibrium vacancies counts from the pair, and equals the migration barrier. Clusters aren't allowed for. A guest that prefers another sort of site has to pay that difference too. A removed host atom goes to a reservoir at either of two limits. Each is where the host meets that pure element (body-centred cubic V; N₂ gas) or, if that comes first, where the other element's vacancies cost nothing. Each method has its own limits, which are named as in r²SCAN. These are outer bounds, which ignore antisites, the host's other compounds and any that the guest would form. A relaxation volume is by how much the defect would swell the crystal at a fixed shape (which the bulk modulus also assumes), and directions are on the conventional cell's three axes.", "known_errors": "Against measurements, the main method's activation energies with equilibrium vacancies, taken at a pure element's chemical potential or midway between the two and not at these records' narrower limits, were 51% off on average (2.25 eV, and at worst 101% too high, for Mo in MoSi₂) for 10 cases in TiC, ZrC, NbC, NiAl, MoSi₂, TiSi₂, CoSi₂ and TiN, and 9 were too high. That misses our mark for the values. The other functionals erred alike. The cell's size and the search's limits explain a part. The rest, which wasn't tested, is probably that real samples are off stoichiometry, and diffuse by clusters of defects or along boundaries. So diffusion in a real film may be many decades faster. The barrier wasn't checked apart from the other terms. In tests, a final mesh 1.6 times as dense moved 9 barriers by 0.01 eV on average (0.4% of their size, and 0.03 eV at most), and 21 vacancies' formation energies by 0.03 eV on average (1.4% of their size, and 0.13 eV at most). Cells of twice the size moved 14 barriers by 0.09 eV on average (3.0% of their size, and 0.39 eV at most), and 12 vacancies' formation energies by 0.07 eV on average (2.3% of their size, and 0.29 eV at most). VASP in our DFT code's place moved 7 barriers by 0.01 eV on average (0.3% of their size, and 0.02 eV at most), and 4 vacancies' formation energies by 0.01 eV on average (0.3% of their size, and 0.02 eV at most). The search can miss a lower path or form. Of 53 routes that a test searched again, twice as hard and with other potentials, 4 ended with a saddle or a resting form over 0.1 eV lower, and 2 with one that much higher, by up to 23% of the barrier. Binding energies are less sure in proportion. The denser mesh moved 7 of them by 0.03 eV on average (9% of their size, and 0.06 eV at most), and the larger cells moved 10 by 0.04 eV (10%, and 0.14 eV at most).", "doubts": ["Some of these results are doubtful; see the notes after them."], "host": {"name": "hexagonal VN", "structure": "WC type", "space_group": "P-6m2 (187)", "r²SCAN lattice constants, Å": [2.728, 2.728, 2.633], "r²SCAN bulk modulus, GPa": 359, "supercell": "128 sites, at least 10.53 Å from their images", "formation energy, eV per atom": {"r²SCAN": -1.35, "PBEsol": -1.38, "RPBE": -0.97, "optB86b-vdW": -1.37}, "r²SCAN mean Bader charges, e": {"V": 1.49, "N": -1.49}, "r²SCAN chemical potentials, in eV from the pure elements'": {"V-rich": {"V": 0.0, "N": -2.71}, "N-rich": {"V": -2.71, "N": 0.0}}}, "values": {"migration barrier, eV": {"r²SCAN": 2.5, "PBEsol": 2.73, "RPBE": 2.47, "optB86b-vdW": 2.61}, "vacancy's formation energy, eV": {"against pure V": {"r²SCAN": 4.66, "PBEsol": 4.79, "RPBE": 4.03, "optB86b-vdW": 4.69}, "V-rich": {"r²SCAN": 4.66, "PBEsol": 4.79, "RPBE": 4.03, "optB86b-vdW": 4.69}, "N-rich": {"r²SCAN": 1.95, "PBEsol": 2.03, "RPBE": 2.08, "optB86b-vdW": 1.96}}, "activation energy with equilibrium vacancies, eV": {"V-rich": {"r²SCAN": 6.42, "PBEsol": 6.85, "RPBE": 5.83, "optB86b-vdW": 6.65}, "N-rich": {"r²SCAN": 3.71, "PBEsol": 4.09, "RPBE": 3.88, "optB86b-vdW": 3.91}}, "binding energy of the lowest pair, eV": {"r²SCAN": 0.74, "PBEsol": 0.67, "RPBE": 0.67, "optB86b-vdW": 0.66}, "activation energy at a fixed concentration of vacancies, eV": {"r²SCAN": 1.76, "PBEsol": 2.05, "RPBE": 1.8, "optB86b-vdW": 1.95}, "r²SCAN binding energy of a pair 4.72 Å apart, partly with the quicker settings, eV": 0.15, "the path's highest hop that moves the guest": {"in which": "the guest moves 2.53 Å", "its top over the lowest pair, eV": {"r²SCAN": 1.2, "PBEsol": 1.35, "RPBE": 1.24, "optB86b-vdW": 1.33}}, "directions": "That barrier is for travel within the (0 0 1) plane or any equivalent. A vacancy that goes further than 4.8 Å from the guest wasn't tried, and might open more directions at that barrier.", "migration barrier in all three dimensions (an upper bound), eV": {"r²SCAN": 2.87, "PBEsol": 2.94, "RPBE": 2.69, "optB86b-vdW": 2.84}, "agreement": "r²SCAN, PBEsol, RPBE and optB86b-vdW put the migration barrier from 2.47 to 2.73 eV, a spread of 10% of r²SCAN's value."}, "rates": {"about": "Each is log₁₀ of a rate in s⁻¹, as ν exp(−E/kT) with that functional's energy. ν is 5.9 THz, the frequency in a sine-shaped well of the limiting hop's r²SCAN height, length and mass. That leaves out the entropy and the number of equivalent hops, which can add two or more decades, and an error of 0.1 eV is 0.75 decades at 400 °C.", "one pair's passages over the highest saddle": {"100 °C": {"r²SCAN": -21.0, "PBEsol": -24.0, "RPBE": -20.6, "optB86b-vdW": -22.5}, "400 °C": {"r²SCAN": -5.9, "PBEsol": -7.6, "RPBE": -5.7, "optB86b-vdW": -6.8}, "800 °C": {"r²SCAN": 1.0, "PBEsol": -0.0, "RPBE": 1.2, "optB86b-vdW": 0.5}}}, "the lowest form, in r²SCAN": {"form": "The guest is on a site of V, 0.1 Å from its centre. Empty site: V (2.6 Å from the guest).", "guest's nearest atoms' distances, Å": {"N": [2.09, 2.09, 2.14, 2.14, 2.17, 2.17], "V": [2.65, 2.65, 2.67]}, "guest's Bader charge, e": 1.7, "guest's Bader volume, Å³": 8.0, "guest's moment, μB": 0.05, "relaxation volume, Å³": 3.6, "atoms around the guest (x y z from it, Å)": "N 1.24 -0.88 -1.44; N 1.24 -0.88 1.44; N -0.09 1.65 1.37; N -0.09 1.65 -1.37; N -1.49 -0.79 1.36; N -1.49 -0.79 -1.37; V -0.10 0.00 -2.65; V -0.10 0.00 2.65; V 1.26 -2.36 0.00; V 1.30 2.44 0.00; V -1.47 -2.37 0.00; V -1.47 2.40 0.00; V -2.85 0.01 0.00; N 2.62 1.68 -1.36; N 2.62 1.68 1.36; N -0.10 -3.15 -1.31; N -0.10 -3.15 1.31; N -2.83 1.59 1.31; N -2.83 1.59 -1.31"}, "the highest saddle, in r²SCAN": {"on a hop in which": "an atom of V moves 2.65 Å", "that atom's nearest atoms' distances, Å": {"N": [1.85, 1.85, 2.16, 2.16, 2.38, 2.38], "V": [2.23]}, "guest's nearest atoms' distances, Å": {"N": [2.1, 2.1, 2.14, 2.14, 2.17, 2.17], "V": [2.66, 2.66, 2.69]}, "guest's Bader charge, e": 1.7, "guest's Bader volume, Å³": 8.0, "guest's moment, μB": 0.02, "relaxation volume, Å³": 6.2, "atoms around the guest (x y z from it, Å)": "N 1.24 -0.88 1.45; N 1.24 -0.88 -1.45; N -0.11 1.65 -1.36; N -0.11 1.65 1.36; N -1.48 -0.80 -1.37; N -1.48 -0.80 1.37; V -0.10 -0.01 -2.65; V -0.10 -0.01 2.65; V 1.27 -2.37 0.00; V 1.27 2.45 0.00; V -1.46 -2.38 0.00; V -2.81 0.00 0.00; V -1.48 2.40 0.00; N 2.54 1.62 -1.38; N 2.54 1.62 1.39; N -0.09 -3.16 -1.31; N -0.09 -3.16 1.31; N -2.82 1.58 -1.31; N -2.82 1.58 1.31"}, "path": {"about": "Energies here are r²SCAN's with the quicker settings, over form A, which is the lowest with the final ones. These hops can be repeated without end, and each round advances the guest by 2.36 Å along [1 -1 0] on average.", "forms": {"A": {"energy, eV": 0.0, "form": "The guest is on a site of V, 0.1 Å from its centre. Empty site: V (2.6 Å from the guest)."}, "B": {"energy, eV": 0.6, "form": "The guest is on a site of V, 0.01 Å from its centre. Empty site: V (4.7 Å from the guest)."}}, "hops": [{"from": "A", "to": "B", "in which": "an atom of V moves 2.65 Å", "top, eV": 2.55}, {"from": "B", "to": "A", "in which": "an atom of V moves 2.65 Å", "top, eV": 2.55}, {"from": "A", "to": "A", "in which": "an atom of V moves 2.74 Å", "top, eV": 2.24}, {"from": "A", "to": "A", "in which": "the guest moves 2.53 Å", "top, eV": 1.33}]}, "notes_on_the_results": {"doubts": ["The final run for another saddle fell 0.13 eV into another electronic or magnetic state, and the atoms weren't relaxed again."]}, "run_times": ["r²SCAN relaxation of the perfect supercell, in our DFT code (128 atoms): 50 s on 16 vCPUs (AMD EPYC).", "r²SCAN single points at the full cutoff, on the fine mesh with a search for lower electronic states, and on the coarse mesh, in our DFT code, 2 runs (127 to 128 atoms): 379 to 614 s each on 32 vCPUs (AMD EPYC).", "single points in PBEsol, RPBE, optB86b-vdW, in our DFT code, 2 runs (127 to 128 atoms): 97 to 128 s each on 8 vCPUs (AMD EPYC).", "relaxations of a reference crystal or molecule in each functional, in our DFT code, 8 runs (1 to 2 atoms): 7 to 26 s each on 8 vCPUs (AMD EPYC).", "a search for forms and paths with the learned potential PET-OMat-S 1.0, which only proposes structures (127 atoms): 221 s on 8 vCPUs (Intel Xeon).", "a stretch of the search for the lowest path, which is many r²SCAN relaxations and elastic bands, in our DFT code (127 atoms): 102 s on one H100.", "r²SCAN single points at the full cutoff, on the fine mesh with a search for lower electronic states, and on the coarse mesh, in our DFT code, 6 runs (127 to 128 atoms): 72 to 96 s each on one H100.", "single points in PBEsol, RPBE, optB86b-vdW, in our DFT code, 2 runs (127 to 128 atoms): 28 to 150 s each on one H100.", "a search for single sites' forms with the learned potential PET-OMat-S 1.0, which only proposes structures, 2 runs (127 to 128 atoms): 55 to 734 s each on 4 vCPUs (AMD EPYC).", "r²SCAN relaxations of one site, in our DFT code, 2 runs (127 to 128 atoms): 66 to 103 s each on 8 vCPUs (AMD EPYC, AMD EPYC 9755)."]}